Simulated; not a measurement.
{"formula": "KLiInBr3", "space_group": "P2_1/m", "property": "band gap", "method": {"name": "HSE06, without phonons or spin–orbit coupling, but for the values that name the coupling", "program": "dft", "known_error": "In our tests on 31 oxides and halides of Zn, Cd, Ga, In, Ge, Sn or Sb, HSE06's gap was nearly always narrower than the measured one, by 0.55 eV on average."}, "notes": ["HSE06's band edges were sought on its k-mesh, at points where the ground state's bands lie at or near their edges, and where its own levels pointed to a narrower gap. So a place that symmetry doesn't fix is usually taken from those bands, and is only rough.", "Coordinates of k are in the reciprocal axes of the conventional cell."], "structure": {"cell": {"a": 9.685, "b": 4.259, "c": 9.66, "beta": 91.42}, "sites": [["K", "2e", 0.1804, 0.25, 0.1349], ["Li", "2e", 0.5856, 0.25, 0.1004], ["In", "2e", 0.1964, 0.25, 0.6075], ["Br", "2e", 0.5403, 0.25, 0.8369], ["Br", "2e", 0.84, 0.25, 0.1273], ["Br", "2e", 0.8948, 0.25, 0.627]], "relaxed_in": "r²SCAN+rVV10", "starting_structure": "a calculated one from the Alexandria database"}, "values": {"band_gap_eV": 3.77, "gap_type": "indirect", "valence_top_at": "near k = (0, 0.14, 0)", "conduction_bottom_at": "zone-boundary point k = (0.5, 0.5, 0)", "least_direct_gap_eV": 3.86, "least_direct_gap_at": "zone-boundary point k = (0.5, 0, −0.5)", "band_gap_with_spin_orbit_eV": 3.74}, "ground_state": {"method": "r²SCAN+rVV10", "program": "dft", "energy_above_hull_meV_per_atom": 47, "band_gap_eV": 3.31, "magnetic_order": "none"}, "notes_on_the_results": {"notes": ["The gap with spin–orbit coupling is HSE06's, less the 0.03 eV that the coupling takes from the gap in r²SCAN on this structure."]}, "run_times": {"this_property": ["HSE06 single point with band energies (12 atoms, 12 k-points, bands at 7 k-points): 15 s on 16 vCPUs (Intel Xeon).", "r²SCAN single point, 2 runs (12 atoms): 12 s (24 k-points) and 26 s (108 k-points) on 4 vCPUs (Intel Xeon).", "r²SCAN single point with band energies, 2 runs (12 atoms, 24 k-points): 8 s (bands at 48 k-points) and 13 s (bands at 78 k-points) on 16 vCPUs (Intel Xeon).", "r²SCAN+SOC single point with band energies (12 atoms, 24 k-points, with a search for the band edges over many further k-points): 18 s on 16 vCPUs (Intel Xeon).", "Together these used 17 vCPU-minutes.", "Of these, the runs added for a study of the band edges with spin–orbit coupling (methods run: r²SCAN, r²SCAN+SOC) used 13 vCPU-minutes.", "A calculation may also rest on runs that weren't added for it."]}}